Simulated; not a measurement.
{"formula": "Zr4Nb2Ga3N3", "space_group": "C2/c", "property": "electric field gradients and quadrupole couplings", "method": {"name": "r²SCAN", "program": "dft", "known_error": "In our tests on 74 crystals, 83 quadrupole couplings of various elements lay typically 10% from the measured ones, and within 25% four times in five, though small ones can be far off."}, "notes": ["The gradients are for atoms at rest. Vzz is the tensor's principal value of largest size. A coupling is the size of eQVzz/h, for the isotope's tabulated quadrupole moment Q (Stone, IAEA, INDC(NDS)-0833, 2021). A site's number counts its element's sites in the structure's order."], "structure": {"cell": {"a": 9.63, "b": 5.576, "c": 14.074, "beta": 103.16}, "sites": [["Zr", "8f", 0.1151, 0.0836, 0.0951], ["Zr", "8f", 0.2187, 0.0826, 0.4049], ["Nb", "8f", 0.0544, 0.4184, 0.9173], ["Ga", "4e", 0, 0.8734, 0.25], ["Ga", "8f", 0.1442, 0.4376, 0.2504], ["N", "4c", 0.25, 0.25, 0], ["N", "8f", 0.0859, 0.2424, 0.4999]], "relaxed_in": "r²SCAN", "starting_structure": "a calculated one from the Open Quantum Materials Database"}, "values": {"sites": {"Zr1": {"Vzz_1e21_V_per_m2": 1.53, "asymmetry": 0.21, "isotope": "91Zr", "quadrupole_coupling_size_MHz": 6.49, "highest_NQR_line_MHz": 1.93}, "Zr2": {"Vzz_1e21_V_per_m2": 1.59, "asymmetry": 0.41, "isotope": "91Zr", "quadrupole_coupling_size_MHz": 6.77, "highest_NQR_line_MHz": 1.97}, "Nb": {"Vzz_1e21_V_per_m2": -0.38, "asymmetry": 0.64, "isotope": "93Nb", "quadrupole_coupling_size_MHz": 2.96, "highest_NQR_line_MHz": 0.476}, "Ga1": {"Vzz_1e21_V_per_m2": -14.1, "asymmetry": 0.37, "Vzz_axis": "at 90° to its shortest bond (to Ga)", "isotope": "69Ga", "quadrupole_coupling_size_MHz": 58.5, "highest_NQR_line_MHz": 29.9}, "Ga2": {"Vzz_1e21_V_per_m2": -14.1, "asymmetry": 0.4, "Vzz_axis": "at 89° to its shortest bond (to Ga)", "isotope": "69Ga", "quadrupole_coupling_size_MHz": 58.4, "highest_NQR_line_MHz": 30.0}, "N1": {"Vzz_1e21_V_per_m2": 0.4, "asymmetry": 0.62, "isotope": "14N", "quadrupole_coupling_size_MHz": 0.2, "highest_NQR_line_MHz": 0.181}, "N2": {"Vzz_1e21_V_per_m2": 0.23, "asymmetry": 0.34, "isotope": "14N", "quadrupole_coupling_size_MHz": 0.112, "highest_NQR_line_MHz": 0.093}}}, "ground_state": {"method": "r²SCAN", "program": "dft", "energy_above_hull_meV_per_atom": 124, "magnetic_order": "none"}, "notes_on_the_results": {"notes": ["By Löwdin's projections, Ga1's p orbital along the axis of Vzz holds 1.03 electrons, and the two across it 0.66 each on average; Ga2's p orbital along the axis of Vzz holds 1.02 electrons, and the two across it 0.66 each on average. These counts move charge from anions to cations, so they compare only between sites with like neighbours, and to about 0.03 electron. In our tests such counts followed large changes of a gradient, but not always those of about 10%.", "At Zr1, Zr2, Nb, N1 and N2, a coarser mesh of k-points may change the gradient by up to a quarter, or by 0.04 × 10²¹ V/m² where it is small."]}, "run_times": {"this_property": ["r²SCAN single point with electric field gradients, 2 runs (24 atoms): 12 s (243 k-points) and 28 s (576 k-points) on 16 vCPUs (AMD EPYC).", "r²SCAN single point (24 atoms, 243 k-points): 27 s on 16 vCPUs (AMD EPYC).", "Together these used 18 vCPU-minutes."]}}